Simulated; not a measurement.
{"formula": "Ca3BeON2", "space_group": "P4/mmm", "property": "spin–orbit splittings at the band edges", "method": {"name": "r²SCAN with spin–orbit coupling", "program": "dft", "known_error": "In our tests on 11 semiconductors with no atom heavier than tellurium, r²SCAN's split-off energies were typically 5% under the measured ones (in Carrier and Wei, arXiv:cond-mat/0403409), while its gaps are usually too narrow, and its spin splittings have had only one test against measurement (Sakano et al., arXiv:1205.3005)."}, "notes": ["The bands, and so the gap, were made self-consistent with spin–orbit coupling, with no atom moved.", "The crystal has an inversion, which with time reversal keeps every level twofold, so no band's spins are split.", "The remaining notes are on the crystal's structure and ground state.", "The gap in r²SCAN is typically 20 to 30% too narrow, by our tests."], "values": {"r²SCAN_gap_without_the_coupling_eV": 1.73, "r²SCAN_gap_with_the_coupling_eV": 1.72, "valence_top_at": "Z", "conduction_bottom_at": "Γ", "valence_spin_splitting_meV": 0, "valence_spin_splitting_coefficient_α_eV_Å": 0, "conduction_spin_splitting_meV": 0, "conduction_spin_splitting_coefficient_α_eV_Å": 0}, "structure": {"cell": {"a": 3.504, "c": 8.109}, "sites": [["Ca", "1a", 0, 0, 0], ["Ca", "2h", 0.5, 0.5, 0.2826], ["Be", "1b", 0, 0, 0.5], ["O", "1c", 0.5, 0.5, 0], ["N", "2g", 0, 0, 0.3106]], "relaxed_in": "r²SCAN", "starting_structure": "a calculated one, made by putting other elements into a structure from the Materials Project or the Crystallography Open Database and relaxing it with the learned potential PET-OMat"}, "ground_state": {"method": "r²SCAN", "program": "dft", "energy_above_hull_meV_per_atom": 10, "magnetic_order": "none"}, "notes_on_the_results": {"notes": ["Without the coupling, neither edge is a threefold level that lies clear of the other bands, so no split-off energy is given."]}, "run_times": {"this_property": ["r²SCAN+SOC single point with band energies (7 atoms, 100 k-points, with a search for the band edges over many further k-points): 7 s on 16 vCPUs (Intel Xeon)."]}}